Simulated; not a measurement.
{"formula": "C11H20N2O4", "space_group": "P-1", "property": "band gap", "method": {"name": "HSE06, without phonons or spin–orbit coupling, but for the values that name the coupling", "program": "dft", "known_error": "In our tests on crystals of molecules or rare-gas atoms, HSE06's gap was 2 to 4.6 eV narrower than our G₀W₀'s and 3.8 narrower than one measured band gap, though 0.3 above one edge of absorption."}, "notes": ["Coordinates of k are in the reciprocal axes of the conventional cell."], "values": {"band_gap_eV": 5.95, "gap_type": "indirect", "valence_top_at": "zone-boundary point k = (0.5, 0, −0.5)", "conduction_bottom_at": "Γ", "least_direct_gap_eV": 6.08, "least_direct_gap_at": "Γ", "band_gap_with_spin_orbit_eV": 5.95}, "structure": {"cell": {"a": 6.747, "b": 7.396, "c": 12.007, "alpha": 100.71, "beta": 104.65, "gamma": 105.07}, "sites": [["C", "2i", 0.0041, 0.4233, 0.1855], ["C", "2i", 0.2081, 0.2274, 0.132], ["C", "2i", 0.2081, 0.2466, 0.4683], ["C", "2i", 0.2998, 0.7634, 0.1685], ["C", "2i", 0.2982, 0.2661, 0.6785], ["C", "2i", 0.3229, 0.5539, 0.6081], ["C", "2i", 0.3382, 0.5663, 0.1455], ["C", "2i", 0.353, 0.0758, 0.6682], ["C", "2i", 0.3739, 0.0972, 0.8675], ["C", "2i", 0.403, 0.8857, 0.299], ["C", "2i", 0.4145, 0.3879, 0.8097], ["H", "2i", 0.0083, 0.5608, 0.2391], ["H", "2i", 0.0733, 0.693, 0.7801], ["H", "2i", 0.0377, 0.2278, 0.461], ["H", "2i", 0.0955, 0.6018, 0.9078], ["H", "2i", 0.106, 0.1863, 0.0376], ["H", "2i", 0.1287, 0.7493, 0.1352], ["H", "2i", 0.136, 0.1218, 0.1751], ["H", "2i", 0.1228, 0.2296, 0.6657], ["H", "2i", 0.1577, 0.544, 0.6089], ["H", "2i", 0.2272, 0.1038, 0.4466], ["H", "2i", 0.2481, 0.3224, 0.403], ["H", "2i", 0.2726, 0.9749, 0.5796], ["H", "2i", 0.2888, 0.5102, 0.0475], ["H", "2i", 0.3091, 0.0188, 0.9256], ["H", "2i", 0.3512, 0.6159, 0.5359], ["H", "2i", 0.3664, 0.2164, 0.1329], ["H", "2i", 0.3889, 0.6985, 0.3911], ["H", "2i", 0.3727, 0.0248, 0.3053], ["H", "2i", 0.3708, 0.5194, 0.8286], ["H", "2i", 0.4379, 0.6518, 0.6917], ["O", "2i", 0.2738, 0.9799, 0.7497], ["O", "2i", 0.3178, 0.7977, 0.3791], ["O", "2i", 0.3269, 0.2722, 0.8815], ["O", "2i", 0.4022, 0.8701, 0.0971], ["N", "2i", 0.2232, 0.4214, 0.1952], ["N", "2i", 0.3516, 0.3627, 0.5883]], "relaxed_in": "r²SCAN+rVV10", "starting_structure": "a measured one from the Crystallography Open Database"}, "ground_state": {"method": "r²SCAN+rVV10", "program": "dft", "energy_above_hull_meV_per_atom": 211, "band_gap_eV": 4.84, "magnetic_order": "none"}, "notes_on_the_results": {"notes": ["Spin–orbit coupling doesn't change the gap in r²SCAN on this structure, and so is taken not to change HSE06's.", "The remaining notes are on the crystal's structure and ground state.", "Its volume ends 6% smaller than in the measured structure from which it began. The calculation leaves out thermal and zero-point expansion."]}, "run_times": {"this_property": ["HSE06 single point with band energies (74 atoms, 18 k-points, bands at 6 k-points): 53 s on 32 vCPUs (Intel Xeon).", "r²SCAN single point, 2 runs (74 atoms): 12 s (24 k-points) and 29 s (90 k-points) on 16 vCPUs (Intel Xeon).", "r²SCAN single point with band energies, 2 runs (74 atoms, 24 k-points): 16 s (bands at 15 k-points) and 37 s (bands at 91 k-points) on 16 vCPUs (Intel Xeon).", "r²SCAN+SOC single point with band energies (74 atoms, 24 k-points, with a search for the band edges over many further k-points): 37 s on 16 vCPUs (Intel Xeon).", "Together these used 63 vCPU-minutes.", "Of these, the runs added for a study of the band edges with spin–orbit coupling (methods run: r²SCAN, r²SCAN+SOC) used 35 vCPU-minutes.", "A calculation may also rest on runs that weren't added for it."]}}